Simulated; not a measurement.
{"formula": "Cs3Hg2CdCl9", "space_group": "P-3m1", "property": "Bader charges", "method": {"name": "r²SCAN+rVV10, with Bader's analysis of the density", "program": "our DFT code", "known_error": "In our tests on over 100 crystals, our DFT code's and VASP's mean charges of an element differed by 0.01 e in the median, and by about 0.3 e at most, in perchlorates, where our DFT code's match a calculation with all the electrons."}, "notes": ["A Bader charge is not an oxidation state: in a salt it's usually smaller, and in an alloy it also counts how the atoms share the space.", "Our own script averages the atoms' charges, and gives any maximum of the density on a bond between two like atoms of a non-metal or metalloid to those atoms.", "The values leave out spin–orbit coupling."], "caution": "The crystal's structure or ground state is in some doubt; see the notes after the results.", "structure": {"cell": {"a": 7.439, "c": 9.113}, "sites": [["Cs", "1a", 0, 0, 0], ["Cs", "2d", "1/3", "2/3", 0.3328], ["Hg", "2d", "1/3", "2/3", 0.8315], ["Cd", "1b", 0, 0, 0.5], ["Cl", "3e", 0.5, 0, 0], ["Cl", "6i", 0.1652, 0.8348, 0.6645]], "relaxed_in": "r²SCAN+rVV10", "starting_structure": "a calculated one from the Alexandria database"}, "values": {"mean_charges_e": {"Cs": 0.88, "Hg": 0.97, "Cd": 1.23, "Cl": -0.65}, "mean_basin_volumes_Å3": {"Cs": 37.5, "Hg": 18.9, "Cd": 15.4, "Cl": 30.1}}, "ground_state": {"method": "r²SCAN+rVV10", "program": "our DFT code", "energy_above_hull_meV_per_atom": 7, "magnetic_order": "none"}, "notes_on_the_results": {"notes": ["The remaining notes are on the crystal's structure and ground state.", "At its size, the gap in r²SCAN+rVV10 is typically 20 to 40% too narrow, by our tests, and can be under half the real one."]}, "run_times": {"this_property": ["Our DFT code, r²SCAN+rVV10 single point with Bader charges (15 atoms, 100 k-points): 38 s on 4 vCPUs (Intel Xeon)."]}}